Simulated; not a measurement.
{"series": "Ions by the loss of Cl from WCl2Brₙ, in the gas", "what_changes": "the number of Br ligands, n", "about": "These values are gathered from the members' own records, and the series may have further members that aren't given here. A pair of members is compared in the methods that have both. The methods disagree on it if two put it in opposite orders, each by more than any stated margin, and it's otherwise too close to tell if one is within that margin. Signs are counted likewise. A percentage is null where the mean size is within the margin. Agreement between methods doesn't show that they're right.", "quantities": [{"quantity": "the threshold at 0 K of dissociative attachment, with the electron on what is lost, in eV", "methods_and_checks": ["A threshold is the least energy that an electron has to bring for the parts at rest, with no barrier or resonance calculated, and a negative one means that the step gives out energy. Single points in PySCF, in a triple-zeta basis with diffuse functions (quadruple zeta for CCSD(T)), on ωB97X-D3(BJ) structures, with a shared spin–orbit shift and, unless the value is vertical, zero-point energy. A member may never have been made. Each ion has the lowest form that any start reached. Other isomers weren't searched for, and may lie lower. Thresholds of attachment aren't checked against measurements."], "members": [{"member": "e⁻ + WCl2 → WCl + Cl⁻", "note": "The triplet of WCl2 lies too close to its quintet to be sure of its spin.", "ωB97M-V": 0.97, "PBE0-D3(BJ)": 0.97, "r²SCAN-D4": 0.98, "B2GP-PLYP-D3(BJ)": 1.08, "CCSD(T)": 0.96}, {"member": "e⁻ + WCl2Br → WClBr + Cl⁻", "note": "The triplet of WClBr lies too close to its quintet to be sure of its spin.", "ωB97M-V": 0.86, "PBE0-D3(BJ)": 0.91, "r²SCAN-D4": 0.94, "B2GP-PLYP-D3(BJ)": 0.99, "CCSD(T)": 0.84}, {"member": "e⁻ + WCl2Br2 → WClBr2 + Cl⁻", "ωB97M-V": 0.24, "PBE0-D3(BJ)": 0.37, "r²SCAN-D4": 0.49, "B2GP-PLYP-D3(BJ)": 0.47, "CCSD(T)": 0.25}, {"member": "e⁻ + WCl2Br3 → WClBr3 + Cl⁻", "ωB97M-V": -1.02, "PBE0-D3(BJ)": -0.8, "r²SCAN-D4": -0.73, "B2GP-PLYP-D3(BJ)": -0.67, "CCSD(T)": -0.87}], "agreement": {"margin": 0.05, "all methods": {"on_each_member's_sign": {"agree": 4, "disagree": 0}, "on_each_pair's_order": {"agree": 5, "disagree": 0, "too_close_to_tell": 1}}, "PBE0-D3(BJ) against ωB97M-V": {"on_each_member's_sign": {"agree": 4, "disagree": 0}, "on_each_pair's_order": {"agree": 6, "disagree": 0}, "mean_difference": 0.1, "mean_absolute_difference_as_percent_of_the_mean_size": 12.9, "mean_absolute_difference_in_changes_between_members_as_percent_of_their_mean_size": 11.2}, "r²SCAN-D4 against ωB97M-V": {"on_each_member's_sign": {"agree": 4, "disagree": 0}, "on_each_pair's_order": {"agree": 5, "disagree": 0, "too_close_to_tell": 1}, "mean_difference": 0.158, "mean_absolute_difference_as_percent_of_the_mean_size": 20.4, "mean_absolute_difference_in_changes_between_members_as_percent_of_their_mean_size": 15.3}, "B2GP-PLYP-D3(BJ) against ωB97M-V": {"on_each_member's_sign": {"agree": 4, "disagree": 0}, "on_each_pair's_order": {"agree": 6, "disagree": 0}, "mean_difference": 0.205, "mean_absolute_difference_as_percent_of_the_mean_size": 26.5, "mean_absolute_difference_in_changes_between_members_as_percent_of_their_mean_size": 12.4}, "CCSD(T) against ωB97M-V": {"on_each_member's_sign": {"agree": 4, "disagree": 0}, "on_each_pair's_order": {"agree": 6, "disagree": 0}, "mean_difference": 0.0325, "mean_absolute_difference_as_percent_of_the_mean_size": 6.1, "mean_absolute_difference_in_changes_between_members_as_percent_of_their_mean_size": 8.0}}}, {"quantity": "the threshold at 0 K of dissociative ionisation, in eV", "methods_and_checks": ["A threshold is the least energy that an electron has to bring for the parts at rest, with no barrier or resonance calculated, and a negative one means that the step gives out energy. Single points in PySCF, in a triple-zeta basis with diffuse functions (quadruple zeta for CCSD(T)), on ωB97X-D3(BJ) structures, with a shared spin–orbit shift and, unless the value is vertical, zero-point energy. A member may never have been made. Each ion has the lowest form that any start reached. Other isomers weren't searched for, and may lie lower. The check that follows covers only the members that are marked as within it. On 16 measured thresholds of dissociative ionisation (of halomethanes, three hydrides and three carbonyls), ωB97M-V is off by a mean of 0.25 eV (2.1%), which passes the limit of 3% that was set beforehand, as do its trends."], "members": [{"member": "e⁻ + WCl2 → WCl⁺ + Cl + 2 e⁻", "note": "The triplet of WCl2 lies too close to its quintet to be sure of its spin.", "ωB97M-V": 12.46, "PBE0-D3(BJ)": 12.47, "r²SCAN-D4": 12.54, "B2GP-PLYP-D3(BJ)": 12.43, "CCSD(T)": 12.39}, {"member": "e⁻ + WCl2Br → WClBr⁺ + Cl + 2 e⁻", "ωB97M-V": 12.43, "PBE0-D3(BJ)": 12.36, "r²SCAN-D4": 12.34, "B2GP-PLYP-D3(BJ)": 12.33, "CCSD(T)": 12.27}, {"member": "e⁻ + WCl2Br2 → WClBr2⁺ + Cl + 2 e⁻", "note": "The singlet of WClBr2⁺ lies too close to its triplet to be sure of its spin.", "ωB97M-V": 11.98, "PBE0-D3(BJ)": 11.92, "r²SCAN-D4": 11.93, "B2GP-PLYP-D3(BJ)": 11.89, "CCSD(T)": 11.84}, {"member": "e⁻ + WCl2Br3 → WClBr3⁺ + Cl + 2 e⁻", "ωB97M-V": 10.62, "PBE0-D3(BJ)": 10.57, "r²SCAN-D4": 10.56, "B2GP-PLYP-D3(BJ)": 10.51, "CCSD(T)": 10.54}], "agreement": {"margin": 0.05, "all methods": {"on_each_member's_sign": {"agree": 4, "disagree": 0}, "on_each_pair's_order": {"agree": 5, "disagree": 0, "too_close_to_tell": 1}}, "PBE0-D3(BJ) against ωB97M-V": {"on_each_member's_sign": {"agree": 4, "disagree": 0}, "on_each_pair's_order": {"agree": 5, "disagree": 0, "too_close_to_tell": 1}, "mean_difference": -0.0425, "mean_absolute_difference_as_percent_of_the_mean_size": 0.4, "mean_absolute_difference_in_changes_between_members_as_percent_of_their_mean_size": 4.2}, "r²SCAN-D4 against ωB97M-V": {"on_each_member's_sign": {"agree": 4, "disagree": 0}, "on_each_pair's_order": {"agree": 5, "disagree": 0, "too_close_to_tell": 1}, "mean_difference": -0.03, "mean_absolute_difference_as_percent_of_the_mean_size": 0.6, "mean_absolute_difference_in_changes_between_members_as_percent_of_their_mean_size": 8.7}, "B2GP-PLYP-D3(BJ) against ωB97M-V": {"on_each_member's_sign": {"agree": 4, "disagree": 0}, "on_each_pair's_order": {"agree": 5, "disagree": 0, "too_close_to_tell": 1}, "mean_difference": -0.0825, "mean_absolute_difference_as_percent_of_the_mean_size": 0.7, "mean_absolute_difference_in_changes_between_members_as_percent_of_their_mean_size": 4.2}, "CCSD(T) against ωB97M-V": {"on_each_member's_sign": {"agree": 4, "disagree": 0}, "on_each_pair's_order": {"agree": 5, "disagree": 0, "too_close_to_tell": 1}, "mean_difference": -0.113, "mean_absolute_difference_as_percent_of_the_mean_size": 0.9, "mean_absolute_difference_in_changes_between_members_as_percent_of_their_mean_size": 5.5}}}, {"quantity": "the threshold at 0 K of dissociative attachment, with the electron on what remains, in eV", "methods_and_checks": ["A threshold is the least energy that an electron has to bring for the parts at rest, with no barrier or resonance calculated, and a negative one means that the step gives out energy. Single points in PySCF, in a triple-zeta basis with diffuse functions (quadruple zeta for CCSD(T)), on ωB97X-D3(BJ) structures, with a shared spin–orbit shift and, unless the value is vertical, zero-point energy. A member may never have been made. Each ion has the lowest form that any start reached. Other isomers weren't searched for, and may lie lower. Thresholds of attachment aren't checked against measurements."], "members": [{"member": "e⁻ + WCl2 → WCl⁻ + Cl", "note": "The triplet of WCl2 lies too close to its quintet to be sure of its spin.", "ωB97M-V": 2.87, "PBE0-D3(BJ)": 3.14, "r²SCAN-D4": 3.27, "B2GP-PLYP-D3(BJ)": 3.04, "CCSD(T)": 2.81}, {"member": "e⁻ + WCl2Br → WClBr⁻ + Cl", "note": "The quartet of WClBr⁻ lies too close to its sextet to be sure of its spin.", "ωB97M-V": 2.57, "PBE0-D3(BJ)": 2.49, "r²SCAN-D4": 2.62, "B2GP-PLYP-D3(BJ)": 2.65, "CCSD(T)": 2.4}, {"member": "e⁻ + WCl2Br2 → WClBr2⁻ + Cl", "ωB97M-V": 1.79, "PBE0-D3(BJ)": 1.93, "r²SCAN-D4": 2.17, "B2GP-PLYP-D3(BJ)": 2.08, "CCSD(T)": 1.75}, {"member": "e⁻ + WCl2Br3 → WClBr3⁻ + Cl", "note": "CCSD(T) is unsure, since its triples move it by 0.64 eV for this value.", "ωB97M-V": 0.13, "PBE0-D3(BJ)": 0.49, "r²SCAN-D4": 0.77, "B2GP-PLYP-D3(BJ)": 0.68, "CCSD(T)": 0.29}], "agreement": {"margin": 0.05, "all methods": {"on_each_member's_sign": {"agree": 4, "disagree": 0}, "on_each_pair's_order": {"agree": 6, "disagree": 0}}, "PBE0-D3(BJ) against ωB97M-V": {"on_each_member's_sign": {"agree": 4, "disagree": 0}, "on_each_pair's_order": {"agree": 6, "disagree": 0}, "mean_difference": 0.173, "mean_absolute_difference_as_percent_of_the_mean_size": 11.5, "mean_absolute_difference_in_changes_between_members_as_percent_of_their_mean_size": 16.1}, "r²SCAN-D4 against ωB97M-V": {"on_each_member's_sign": {"agree": 4, "disagree": 0}, "on_each_pair's_order": {"agree": 6, "disagree": 0}, "mean_difference": 0.368, "mean_absolute_difference_as_percent_of_the_mean_size": 20.0, "mean_absolute_difference_in_changes_between_members_as_percent_of_their_mean_size": 19.9}, "B2GP-PLYP-D3(BJ) against ωB97M-V": {"on_each_member's_sign": {"agree": 4, "disagree": 0}, "on_each_pair's_order": {"agree": 6, "disagree": 0}, "mean_difference": 0.273, "mean_absolute_difference_as_percent_of_the_mean_size": 14.8, "mean_absolute_difference_in_changes_between_members_as_percent_of_their_mean_size": 17.0}, "CCSD(T) against ωB97M-V": {"on_each_member's_sign": {"agree": 4, "disagree": 0}, "on_each_pair's_order": {"agree": 6, "disagree": 0}, "mean_difference": -0.0275, "mean_absolute_difference_as_percent_of_the_mean_size": 5.8, "mean_absolute_difference_in_changes_between_members_as_percent_of_their_mean_size": 11.2}}}]}